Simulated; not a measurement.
{"formula": "MgHg3S4", "space_group": "P-43m", "property": "second-order optical susceptibility", "method": {"name": "r²SCAN perturbation theory to third order, for the electrons at low frequency with the ions held, on the structure from r²SCAN+rVV10", "program": "The DFT code, with our own scripts for the figures over directions", "known_error": "In our tests on CdTe, ZnGeP₂, GaAs and ZnO, whose gaps in r²SCAN are under 1.5 eV, the largest entries were 1.2, 1.2, 1.35 and 3.2 times those measured with infrared light (ZnO's by Zu et al., arXiv:2304.14532), and a smaller entry was far rougher."}, "notes": ["The response has local fields but no excitons, and keeps r²SCAN's own gap, which is about 0.8 eV on its k-mesh, though a mesh can miss the band edges.", "d is half of χ⁽²⁾, in Voigt's notation with x, y and z along a, b and c. Symmetry, and Kleinman's at low frequency, gives the entries that aren't listed, and all change sign in the inverted crystal.", "A powder's d is Kurtz and Perry's root mean square over orientations, which ignores phase matching. The largest d is a size, without its sign.", "A direction in square brackets is a lattice vector's.", "The tests that give the known error had no compound of Hg.", "The values leave out spin–orbit coupling.", "The remaining notes are on the crystal's structure and ground state.", "Without spin–orbit coupling, a narrow gap in r²SCAN+rVV10 of a compound of Sb, Te, Hg or Tl can be too wide as well as too narrow."], "structure": {"cell": {"a": 5.83}, "sites": [["Mg", "1a", 0, 0, 0], ["Hg", "3c", 0, 0.5, 0.5], ["S", "4e", 0.2422, 0.2422, 0.2422]], "relaxed_in": "r²SCAN+rVV10", "starting_structure": "a calculated one from the Alexandria database"}, "values": {"powder_d_pm_per_V": 38.6, "largest_d_with_pump_and_harmonic_polarised_alike_pm_per_V": 52.8, "light_polarised_for_that_d": "along [111]", "d_pm_per_V": {"d14": 45.7}, "refractive_index": 2.679, "miller_ratio_pm_per_V": 0.164}, "ground_state": {"method": "r²SCAN+rVV10", "program": "dft", "energy_above_hull_meV_per_atom": 54, "magnetic_order": "none"}, "notes_on_the_results": {"notes": ["Miller's ratio is the powder's d over the cube of the mean linear susceptibility. The run bounds its own numerical error at 0.23 pm/V in an entry of d."]}, "run_times": {"this_property": ["r²SCAN DFPT Raman tensors and χ⁽²⁾ with their ground state (8 atoms, 4×4×4 k-mesh, 11×11×11 k-mesh for the density and further k-points of its own for the field's response): 79 s on 16 vCPUs (AMD EPYC)."]}}